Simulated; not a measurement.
{"formula": "MgCrTi(PO4)3", "space_group": "R3c", "property": "electric field gradients and quadrupole couplings", "method": {"name": "r²SCAN+U (U = 1 eV on Cr and 1.4 eV on Ti)", "program": "dft", "known_error": "In our tests on 74 crystals, none a known magnet or with a U, 83 quadrupole couplings lay typically 10% from the measured ones, but small ones can be far off, and in four salts with nearly degenerate d orbitals Fe's Mössbauer splittings were mostly 1.6 to 3 times too large."}, "notes": ["The gradients are for atoms at rest. Vzz is the tensor's principal value of largest size. A coupling is the size of eQVzz/h, for the isotope's tabulated quadrupole moment Q (Stone, IAEA, INDC(NDS)-0833, 2021). A site's number counts its element's sites in the structure's order.", "The gradients are those of the magnetic state, whose order, uneven filling of the orbitals or slight distortion can give a site a gradient or an asymmetry that the structure's symmetry forbids. Where it makes a site's atoms differ, the largest is given. An NQR line leaves out the hyperfine field of that order, which would split it.", "The remaining notes are on the crystal's structure and ground state.", "In our tests on oxides, the gap in r²SCAN with a U missed measured ones by 0.5 eV on average, and was about as often too wide as too narrow.", "r²SCAN+U can choose the wrong magnetic order, or give one to a crystal that really has none."], "caution": "Some of these results are doubtful; see the notes after them.", "values": {"sites": {"Mg": {"Vzz_1e21_V_per_m2": -1.03, "asymmetry": 0.0, "isotope": "25Mg", "quadrupole_coupling_size_MHz": 4.94, "highest_NQR_line_MHz": 1.48}, "Cr": {"Vzz_1e21_V_per_m2": 0.62, "asymmetry": 0.0, "isotope": "53Cr", "quadrupole_coupling_size_MHz": 2.26, "highest_NQR_line_MHz": 1.13}, "Ti": {"Vzz_1e21_V_per_m2": 0.38, "asymmetry": 0.0, "Vzz_axis": "along c", "isotope": "49Ti", "quadrupole_coupling_size_MHz": 2.29, "highest_NQR_line_MHz": 0.492}, "P": {"Vzz_1e21_V_per_m2": 1.97, "asymmetry": 0.83}, "O1": {"Vzz_1e21_V_per_m2": 9.74, "asymmetry": 0.08, "isotope": "17O", "quadrupole_coupling_size_MHz": 6.03, "highest_NQR_line_MHz": 1.81}, "O2": {"Vzz_1e21_V_per_m2": 9.47, "asymmetry": 0.62, "isotope": "17O", "quadrupole_coupling_size_MHz": 5.86, "highest_NQR_line_MHz": 1.65}, "O3": {"Vzz_1e21_V_per_m2": 10.6, "asymmetry": 0.17, "isotope": "17O", "quadrupole_coupling_size_MHz": 6.57, "highest_NQR_line_MHz": 1.96}, "O4": {"Vzz_1e21_V_per_m2": 9.7, "asymmetry": 0.69, "isotope": "17O", "quadrupole_coupling_size_MHz": 6.01, "highest_NQR_line_MHz": 1.67}}}, "structure": {"cell": {"a": 8.514, "c": 20.47}, "sites": [["Mg", "6a", 0, 0, 0.0003], ["Cr", "6a", 0, 0, 0.1398], ["Ti", "6a", 0, 0, 0.3549], ["P", "18b", 0.0002, 0.294, 0.2477], ["O", "18b", 0.0056, 0.1928, 0.3095], ["O", "18b", 0.0202, 0.1832, 0.924], ["O", "18b", 0.142, 0.4681, 0.8538], ["O", "18b", 0.1667, 0.4849, 0.2411]], "relaxed_in": "r²SCAN+U (U = 1 eV on Cr and 1.4 eV on Ti)", "starting_structure": "a calculated one from the Materials Project"}, "ground_state": {"method": "r²SCAN+U", "program": "dft", "energy_above_hull_meV_per_atom": 4, "magnetic_order": "ferromagnetic", "kind_of_order_is_decided_in_this_method": false}, "notes_on_the_results": {"notes": ["Where the asymmetry is near 1, Vzz's sign and axis say little.", "The remaining notes are on the crystal's structure and ground state.", "The magnetic order is undecided, since the lowest states are too close to rank with confidence."]}, "run_times": {"this_property": ["r²SCAN+U single point with electric field gradients (36 atoms, 128 k-points, spin-polarised): 43 s on 16 vCPUs (AMD EPYC)."]}}